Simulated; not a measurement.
{"formula": "Ru2TiSn", "space_group": "Fm-3m", "property": "relaxed structure and ground state", "method": {"name": "revPBE+D3", "program": "dft", "in_general": "The crystal is relaxed with density functional theory in a plane-wave PAW code, using revPBE+D3, with spin. That is revPBE, a GGA functional, with the D3(BJ) correction for dispersion forces. DFT starts from a learned potential's guess (PET-MAD or PET-OMat) where that lies near the starting structure, and from the starting structure too where the guess goes far. A few collinear magnetic orders are tried wherever a moment survives, and the relaxation keeps the starting symmetry unless such an order lowers it. All this is at 0 K, for perfectly ordered crystals, without zero-point energy, spin–orbit coupling or a Hubbard U."}, "values": {"volume_Å3_per_atom": 14.88, "density_g_per_cm3": 10.28, "formation_energy_eV_per_atom": -0.647, "band_gap_eV": 0.0, "magnetic_order": "none"}, "structure": {"cell": {"a": 6.198}, "sites": [["Ru", "8c", 0.25, 0.25, 0.25], ["Ti", "4a", 0, 0, 0], ["Sn", "4b", 0.5, 0.5, 0.5]], "relaxed_in": "revPBE+D3", "starting_structure": "a calculated one from the Materials Cloud three-dimensional crystals database, as copied in the data set Massive Atomic Diversity", "before_relaxation": {"space_group": "Fm-3m", "cell": {"a": 6.216}, "sites": [["Ru", "8c", 0.25, 0.25, 0.25], ["Ti", "4a", 0, 0, 0], ["Sn", "4b", 0.5, 0.5, 0.5]]}}, "notes_on_the_results": {"notes": ["Relaxed Ru₂TiSn: space group Fm-3m, 4 atoms in the primitive cell, 14.88 Å³ per atom, 10.28 g/cm³", "Neighbours: Ru has 4 Ti at 2.68 Å, 4 Sn at 2.68 Å and 6 Ru at 3.10 Å. Ti has 8 Ru at 2.68 Å and 6 Sn at 3.10 Å. Sn has 8 Ru at 2.68 Å and 6 Ti at 3.10 Å.", "Formation energy: −0.647 eV per atom, from hcp Ru (space group P6_3/mmc), ω-Ti (space group P6/mmm; revPBE+D3 puts this form 19 meV per atom lower than hcp Ti) and white Sn (space group I4_1/amd; revPBE+D3 puts this form 96 meV per atom lower than grey Sn).", "Magnetism: no moments. No lower state came from starting with parallel spins.", "Band gap (revPBE+D3): none, as the valence and conduction bands overlap, by at least 0.07 eV. The density of states at the Fermi level, averaged over about 0.1 eV, is 0.03 per eV per atom."]}, "run_times": {"this_calculation": ["revPBE+D3 single point, 4 runs (4 atoms): from 4 s (5×5×5 k-mesh, spin-polarised) to 6 s (8×8×8 k-mesh, spin-polarised, light settings) on 4 vCPUs (Intel Xeon), summing to 19 s.", "revPBE+D3 relaxation, 2 runs (4 atoms): 6 s (9×9×9 k-mesh, 5 steps) and 9 s (15×15×15 k-mesh, 2 steps) on 4 vCPUs (Intel Xeon).", "revPBE+D3 single point with band energies, 4 runs (4 atoms, 9×9×9 k-mesh): from 4 s (bands at 11 k-points) to 8 s (bands at 376 k-points) on 4 vCPUs (Intel Xeon), summing to 21 s.", "s-dftd3, D3 dispersion energies at several volumes (4 atoms): 1 s on 4 vCPUs (AMD EPYC).", "Together these used 3.7 vCPU-minutes."]}}